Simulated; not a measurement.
{"material": "amorphous Al₀.₆Zr₀.₄O₁.₇ on 4H-SiC", "family": "amorphous insulators on GaN and silicon carbide", "design": {"channel": "4H-SiC", "host": "Al", "guest": "Zr", "share": 0.4, "nitrogen": 0}, "what": "one cell of amorphous Al₀.₆Zr₀.₄O₁.₇", "formula": "Al24Zr16O68", "method": "Quenched from the melt with the learned potential PET-MAD, which also gave the vibrations, and relaxed with its cell in r²SCAN (our DFT code). The gap with vibrations is from one snapshot, so its difference from the gap at rest is noisy. A gap is at Γ. It passes over one filled level for every 20 anions, and up to as many empty ones that are spread over fewer than ten atoms. The optical permittivity is from r²SCAN in VASP.", "check_against_measurements": {"summary": "Barriers for holes were compared with 18 photoemission values from three groups, mostly of simple oxides on GaN. A change of insulator within one group's values was 0.63 eV off, against 1.03 eV for predicting no change, but among the metal oxides alone it was hardly better than predicting no change. Barriers for electrons failed the same check (1.6 eV off, no better than no change), and oxynitrides, the interface's own dipole and the other properties are unchecked.", "properties": {"barrier for holes": {"bar": "missed, with an error in a change of 0.63 eV, where 0.5 was allowed and predicting no change gives 1.03", "least_change_taken_as_resolved": "0.65 eV"}}, "failed": {"barrier for electrons": "an error in a change of 1.63 eV, against a bar of 0.50 and 1.60 for predicting no change"}}, "known_limit": "Against 12 measured cases on GaN and SiC, ten of this method's conduction edges were within about 0.8 eV, as often high as low. MgO's was about 3 eV too low, and that of an oxide of Al and Ti 1.5 eV too high. So a change in the barrier for electrons between insulators was no better than predicting none.", "caveats": ["By our own rule, a cell is partly crystallised if its cations' strongest Bragg peak is over half a perfect crystal's. Glassy ones have 0.15 to 0.4 of it, and some lie between.", "The hybrid's gaps of these glasses can miss those of real films by about 2 eV either way. Silica's is 9.9 eV against a measured 8.9 (Afanas'ev and Stesmans, 2000), and MgO's barriers on GaN are 2.3 eV for holes and 0.1 for electrons, against a measured 1.2 and 2.8 (Supardan and colleagues, 2019)."], "quench_ps": 14.1, "partly_crystallised": false, "density_g_cm3": 4.026, "optical_permittivity_zz": 3.422, "gap_ev": {"r2scan": 4.656, "hse06": 5.784, "dielectric_dependent_pbe0": 6.965, "dielectric_dependent_pbe0_with_vibrations": 6.987}, "cations": {"Al": {"anions_around": 4.542, "median_bond_angstrom": 1.8}, "Zr": {"anions_around": 6.562, "median_bond_angstrom": 2.14}}, "largest_force_left_ev_angstrom": 0.05, "structure_from_learned_potential": {"lattice_angstrom": [[10.98, 0.0, 0.0], [0.0, 10.98, 0.0], [0.0, 0.0, 10.98]], "sites_fractional": [["O", 0.5778, 0.4872, 0.6623], ["Al", 0.721, 0.4616, 0.1226], ["O", 0.3942, 0.6226, 0.7672], ["O", 0.3889, 0.3531, 0.3262], ["Al", 0.3187, 0.7478, 0.32], ["Al", 0.8978, 0.3502, 0.6119], ["O", 0.0157, 0.4313, 0.8984], ["O", 0.0769, 0.7018, 0.5922], ["Al", 0.9173, 0.5682, 0.9309], ["O", 0.0193, 0.6491, 0.8201], ["O", 0.7881, 0.2191, 0.0642], ["Zr", 0.6236, 0.7536, 0.4551], ["Al", 0.6416, 0.1484, 0.8046], ["O", 0.8296, 0.4104, 0.2329], ["O", 0.7831, 0.113, 0.8681], ["O", 0.8001, 0.0277, 0.194], ["Al", 0.43, 0.0182, 0.887], ["Al", 0.4859, 0.6358, 0.904], ["O", 0.7454, 0.6406, 0.5512], ["O", 0.7452, 0.8947, 0.993], ["O", 0.081, 0.2142, 0.7911], ["O", 0.3432, 0.3356, 0.8342], ["O", 0.808, 0.8422, 0.7398], ["O", 0.5509, 0.4965, 0.9302], ["O", 0.9626, 0.0949, 0.9992], ["Al", 0.0737, 0.139, 0.6508], ["Zr", 0.3765, 0.45, 0.6776], ["O", 0.2884, 0.8445, 0.6368], ["O", 0.7972, 0.1229, 0.4164], ["O", 0.6849, 0.6181, 0.1255], ["O", 0.833, 0.3352, 0.7585], ["O", 0.1633, 0.9673, 0.1372], ["O", 0.9702, 0.4927, 0.6279], ["Al", 0.4276, 0.7754, 0.7297], ["Zr", 0.691, 0.4629, 0.8087], ["Zr", 0.7955, 0.2172, 0.2482], ["O", 0.586, 0.9842, 0.7845], ["O", 0.1485, 0.9277, 0.9085], ["O", 0.3201, 0.5337, 0.504], ["O", 0.5911, 0.3576, 0.1372], ["Zr", 0.2723, 0.8358, 0.0252], ["O", 0.4404, 0.7772, 0.418], ["Al", 0.5926, 0.9911, 0.6136], ["Zr", 0.3255, 0.0281, 0.2187], ["O", 0.9643, 0.2149, 0.5634], ["O", 0.6135, 0.303, 0.8381], ["O", 0.3571, 0.5975, 0.2653], ["O", 0.3915, 0.6814, 0.0184], ["Zr", 0.2286, 0.3089, 0.1635], ["Al", 0.6893, 0.8626, 0.8411], ["O", 0.52, 0.1414, 0.926], ["Zr", 0.9026, 0.2683, 0.9178], ["Al", 0.6667, 0.5003, 0.5284], ["Al", 0.1081, 0.047, 0.0122], ["O", 0.653, 0.1455, 0.6332], ["O", 0.2713, 0.9447, 0.4076], ["Al", 0.6955, 0.2173, 0.496], ["Zr", 0.8426, 0.948, 0.3759], ["O", 0.2151, 0.1772, 0.3017], ["Al", 0.8077, 0.0524, 0.0258], ["O", 0.9749, 0.2409, 0.286], ["O", 0.5676, 0.552, 0.4156], ["Zr", 0.3535, 0.1845, 0.4677], ["Zr", 0.7768, 0.7681, 0.1344], ["O", 0.7057, 0.8048, 0.3025], ["O", 0.3623, 0.8687, 0.8459], ["O", 0.0896, 0.3727, 0.4271], ["Zr", 0.8961, 0.7075, 0.6665], ["Al", 0.4183, 0.5023, 0.38], ["O", 0.3506, 0.8437, 0.2007], ["O", 0.1869, 0.1701, 0.539], ["Al", 0.3115, 0.581, 0.1129], ["O", 0.7601, 0.3676, 0.5259], ["O", 0.4547, 0.1151, 0.3219], ["O", 0.6331, 0.2621, 0.352], ["Al", 0.0664, 0.507, 0.7651], ["Al", 0.3849, 0.8971, 0.5159], ["Zr", 0.4821, 0.3184, 0.9788], ["Al", 0.2237, 0.9407, 0.7625], ["Al", 0.988, 0.4087, 0.2955], ["Al", 0.5041, 0.2639, 0.2508], ["O", 0.382, 0.9868, 0.0385], ["O", 0.9208, 0.6528, 0.0703], ["O", 0.4233, 0.3103, 0.5719], ["O", 0.3996, 0.2167, 0.1271], ["Al", 0.23, 0.2217, 0.8525], ["O", 0.0975, 0.9798, 0.6637], ["O", 0.1829, 0.6811, 0.1061], ["Zr", 0.0381, 0.672, 0.2212], ["O", 0.688, 0.9258, 0.4976], ["O", 0.3314, 0.4318, 0.0666], ["O", 0.1928, 0.47, 0.6797], ["O", 0.1662, 0.7225, 0.3705], ["Al", 0.0706, 0.1904, 0.4125], ["O", 0.0233, 0.0213, 0.41], ["O", 0.9861, 0.5635, 0.3581], ["O", 0.8023, 0.4417, 0.98], ["O", 0.9196, 0.8326, 0.5021], ["Zr", 0.1032, 0.8744, 0.5004], ["O", 0.3023, 0.0848, 0.7998], ["O", 0.8031, 0.6067, 0.8132], ["Zr", 0.127, 0.5449, 0.5009], ["O", 0.5734, 0.7511, 0.8422], ["O", 0.1846, 0.1976, 0.0108], ["O", 0.1049, 0.4436, 0.1842], ["O", 0.4464, 0.0412, 0.5555], ["O", 0.931, 0.8155, 0.241], ["O", 0.5228, 0.8312, 0.6136]]}, "structure_after_r2scan": {"lattice_angstrom": [[11.022, 0.047, -0.002], [0.047, 10.861, -0.039], [-0.002, -0.039, 11.01]], "sites_fractional": [["O", 0.5781, 0.4934, 0.6611], ["Al", 0.7201, 0.4614, 0.1217], ["O", 0.3959, 0.6221, 0.7718], ["O", 0.3885, 0.3548, 0.3281], ["Al", 0.3138, 0.7588, 0.3243], ["Al", 0.896, 0.349, 0.6134], ["O", 0.0128, 0.431, 0.8957], ["O", 0.0771, 0.7006, 0.5936], ["Al", 0.9137, 0.5682, 0.9279], ["O", 0.0156, 0.6503, 0.819], ["O", 0.7897, 0.2208, 0.0651], ["Zr", 0.6245, 0.7529, 0.4527], ["Al", 0.64, 0.1495, 0.803], ["O", 0.8281, 0.4109, 0.233], ["O", 0.7807, 0.116, 0.8681], ["O", 0.7993, 0.0264, 0.1926], ["Al", 0.4334, 0.02, 0.8886], ["Al", 0.488, 0.6371, 0.9075], ["O", 0.7469, 0.64, 0.5479], ["O", 0.7445, 0.8963, 0.9911], ["O", 0.0823, 0.2128, 0.7909], ["O", 0.3402, 0.3379, 0.8388], ["O", 0.8046, 0.8443, 0.7367], ["O", 0.5532, 0.4966, 0.934], ["O", 0.9611, 0.0925, 0.9973], ["Al", 0.0773, 0.1389, 0.6491], ["Zr", 0.3772, 0.4508, 0.6797], ["O", 0.2931, 0.8419, 0.6401], ["O", 0.7994, 0.1235, 0.4156], ["O", 0.6841, 0.62, 0.1241], ["O", 0.8292, 0.3328, 0.7579], ["O", 0.1652, 0.9693, 0.1363], ["O", 0.9714, 0.4904, 0.6277], ["Al", 0.4309, 0.775, 0.7313], ["Zr", 0.6881, 0.4613, 0.8075], ["Zr", 0.7951, 0.2171, 0.2484], ["O", 0.5835, 0.9859, 0.7829], ["O", 0.1504, 0.9298, 0.9076], ["O", 0.3214, 0.5336, 0.5079], ["O", 0.5905, 0.3568, 0.1374], ["Zr", 0.2732, 0.8367, 0.0249], ["O", 0.443, 0.7747, 0.4173], ["Al", 0.5923, 0.9901, 0.6118], ["Zr", 0.3284, 0.0303, 0.2143], ["O", 0.9684, 0.2161, 0.5627], ["O", 0.5974, 0.3043, 0.8249], ["O", 0.3541, 0.6026, 0.269], ["O", 0.3923, 0.682, 0.0201], ["Zr", 0.2275, 0.3124, 0.1666], ["Al", 0.6889, 0.8635, 0.8404], ["O", 0.527, 0.1403, 0.9338], ["Zr", 0.9017, 0.267, 0.9172], ["Al", 0.6661, 0.5005, 0.5277], ["Al", 0.1069, 0.0482, 0.0129], ["O", 0.6531, 0.144, 0.6311], ["O", 0.2709, 0.9283, 0.4064], ["Al", 0.6951, 0.216, 0.495], ["Zr", 0.8437, 0.946, 0.3764], ["O", 0.2162, 0.1762, 0.3014], ["Al", 0.8059, 0.0533, 0.0253], ["O", 0.9746, 0.2397, 0.2862], ["O", 0.5677, 0.5501, 0.4144], ["Zr", 0.3561, 0.1878, 0.467], ["Zr", 0.7776, 0.7702, 0.1342], ["O", 0.709, 0.8044, 0.303], ["O", 0.3644, 0.8692, 0.8477], ["O", 0.0966, 0.3707, 0.4224], ["Zr", 0.8943, 0.7073, 0.6651], ["Al", 0.4169, 0.507, 0.3814], ["O", 0.3528, 0.8441, 0.1987], ["O", 0.1903, 0.1675, 0.5375], ["Al", 0.3132, 0.5855, 0.1168], ["O", 0.7599, 0.3665, 0.5264], ["O", 0.4544, 0.1146, 0.3216], ["O", 0.6316, 0.2614, 0.3522], ["Al", 0.0667, 0.5071, 0.7646], ["Al", 0.386, 0.8932, 0.5181], ["Zr", 0.4802, 0.3196, 0.9788], ["Al", 0.2271, 0.9411, 0.7634], ["Al", 0.9861, 0.4081, 0.2967], ["Al", 0.5038, 0.2648, 0.2508], ["O", 0.383, 0.9889, 0.038], ["O", 0.9191, 0.6515, 0.0684], ["O", 0.4273, 0.3091, 0.5752], ["O", 0.3974, 0.2176, 0.1285], ["Al", 0.2285, 0.2236, 0.8552], ["O", 0.102, 0.9788, 0.6634], ["O", 0.1828, 0.6834, 0.1065], ["Zr", 0.0379, 0.6654, 0.2194], ["O", 0.6877, 0.9263, 0.4958], ["O", 0.3297, 0.4339, 0.0708], ["O", 0.1933, 0.4691, 0.6806], ["O", 0.1633, 0.7167, 0.3708], ["Al", 0.0735, 0.189, 0.4104], ["O", 0.0254, 0.0194, 0.4103], ["O", 0.9838, 0.5625, 0.3609], ["O", 0.7996, 0.4404, 0.978], ["O", 0.9193, 0.8316, 0.503], ["Zr", 0.1027, 0.8706, 0.501], ["O", 0.3053, 0.0871, 0.8021], ["O", 0.8011, 0.6049, 0.8088], ["Zr", 0.1274, 0.5434, 0.5008], ["O", 0.574, 0.7519, 0.8439], ["O", 0.1824, 0.2007, 0.0128], ["O", 0.0994, 0.4472, 0.1832], ["O", 0.4456, 0.04, 0.5526], ["O", 0.9316, 0.8123, 0.2408], ["O", 0.5249, 0.8293, 0.6141]]}, "run_times": ["r²SCAN and HSE06 on the channel's crystal in our DFT code (8 atoms): 8 s on 16 vCPUs (Intel Xeon).", "melt, quench and vibrations of the glass with PET-MAD, 6 runs (108 atoms): 985 to 3,198 s each on 4 vCPUs (AMD EPYC, Intel Xeon).", "r²SCAN relaxation of the glass in our DFT code, 6 runs (108 atoms): 69 to 282 s each on 16 vCPUs (AMD EPYC, Intel Xeon).", "levels of the glass in our DFT code, once with HSE06 and twice with dielectric-dependent PBE0, 6 runs (108 atoms): 236 to 320 s each on 16 vCPUs (AMD EPYC).", "melt and quench of the insulator on the channel with PET-MAD, 10 runs (288 atoms): 1,378 to 4,915 s each on 16 vCPUs (AMD EPYC, Intel Xeon).", "r²SCAN relaxation of the stack in our DFT code, 10 runs (384 atoms): 168 to 424 s each on 16 vCPUs (AMD EPYC, Intel Xeon)."]}